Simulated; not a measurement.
{"step": "RuCl* → Ru* + Cl*", "covered_by": "O*, 12 in the cell, or 11.8 a nm²", "face": "Ru(0001)", "about": "Part of a network of reactions for the thermal atomic layer deposition of Ru on itself. The slab was cut from the crystal at rev-vdW-DF2's lattice (a = 2.711, c = 4.276 Å), and is 6.4 Å thick, with its lowest 50% of atoms held. In rev-vdW-DF2's tests of this slab with Cl, CO and an adatom, a finer k-mesh than the energies' moved an energy of adsorption by up to 0.01 eV (0.5%), a wider cell (where the site was the same) by 0.01 eV (0.6%), and more held layers by 0.07 eV (3.3%), where the percentages are of those energies' mean size.", "method": "Plane-wave PAW DFT in our DFT code. rev-vdW-DF2 made the structures and vibrations, from starts that learned potentials proposed, and r²SCAN+rVV10, optB88-vdW and RPBE are single points on those structures. optB88-vdW is close kin to rev-vdW-DF2, so their agreement shows little. RPBE has no dispersion, so it binds large fragments too weakly, to the slab and to each other. A star marks what is adsorbed. Energies are electronic, with no zero-point energy unless they say so. PET-MAD ran with D3 dispersion. The slab is Ru64, with its lowest 32 atoms held, in a cell of 1.02 nm² by 22.5 Å, with a dipole correction. Its k-mesh is 2×2 shifted for structures and 3×3 shifted for energies, which are extrapolated from a Gaussian smearing of 0.2 eV. Each energy had a search for lower electronic states. rev-vdW-DF2's also tested for a magnet, and the other methods have spin only where it found one. In a bond or a structure the slab's atoms are marked (s) and the layer's (l), and z is from the slab's highest atom under the layer alone. Atoms count as bonded within 1.22 times the sum of their covalent radii plus 0.1 Å, and hollows of different stacking aren't told apart. Wavenumbers are with the slab held still, so by the reduced mass the stretch of a bond to one of its atoms is too low, by up to about half where that atom is much the lighter. The layer is held still too, so the stretch of a heavy atom's bond to one of its light atoms can be several times too low. The layer's copies are spectators, and whatever the equation names is added to them. Every structure has that same count, which stay whole on the slab but are arranged anew, and its energy is taken against the layer alone, as its own search arranged it, which needn't be the lowest way. What is added can squeeze the spectators into the rest of a small cell, which can cost more than on a wide face at this coverage. Only a metal atom that is added, bare or in a complex, may bond to spectators, and not if one of its ligands is their like. Any other bond to one counts as another species, and so as another step. Whether such a layer would form, or last at a process's temperature, isn't tested here. Each reactant and product is at its lowest found, in a cell of its own with the whole layer.", "the_layer_alone_in_rev-vdW-DF2": {"copies_by_their_bonds": {"O to 3 Ru": 12}}, "search": "The learned potential PET-MAD began 18 scans and 40 guesses with the bonds half made, tried tops in 64 further arrangements of the spectators, and refined the lowest. DFT tried 3 of its lowest paths, and a lower one may exist. Moves between sites, of the spectators too, are taken to be faster than the step.", "known_errors": ["Against 15 barriers of small molecules on Ru, Rh, Ir and NiAl, derived from measurements (three are those of functionals that match molecular beams, one of them RPBE), the mean absolute error was 0.41 eV (46% of the mean size) in rev-vdW-DF2, 0.50 (55%) in r²SCAN+rVV10, 0.35 (39%) in optB88-vdW and 0.16 (18%) in RPBE. On average rev-vdW-DF2 put the 7 from the gas 0.56 eV (77%) too low, the 5 splittings on the surface 0.29 eV (31%) too low and the 3 recombinations 0.28 eV (22%) too high. In rev-vdW-DF2, 29 differences between them of over 0.2 eV (0.87 on average) were 58% off, and 86% had the right sign. So rev-vdW-DF2 missed our pass mark (0.2 eV and 25%, with differences under 50% off and 85% right in sign). RPBE met it. Trends between faces are barely tested. No measured case had a halogen, a precursor or a large ligand, or was on Mo or a silicide.", "In all 26 whole reactions that were checked against tabulated enthalpies (of metal halides, carbonyls and RuO₄), all four methods put the way from the gaseous precursor to the film too far uphill, by a mean 1.6 to 1.9 eV a molecule (47% to 57% of the mean size). Their spread doesn't show this error, and how it's shared among the steps is unknown.", "That check is of clean faces. Among spectators only two values were checked, water's binding among O on Ru and CO's barrier to burning among O on Rh (with 0.44 of a layer, against the measured 0.5), and the mean absolute error was 0.18 eV (20% of the mean size) in rev-vdW-DF2, 0.33 (37%) in r²SCAN+rVV10, 0.18 (21%) in optB88-vdW and 0.27 (30%) in RPBE. These are too few for a pass.", "A lower arrangement may exist. A fragment that is no step's reactant has seldom had such a start.", "Of 161 random states and tops on covered faces, a search twice as long from another seed found one lower by over 0.1 eV for 29 (18%), by 1.12 eV at most, and only a higher one for 25. It found one for 1 of the 2 that had none.", "In 14 random cases with no spin in the narrower cells, VASP's r²SCAN+rVV10 gave the saddles' heights over their two ends within 0.008 eV of this program's on average (1.0% of their mean size), and 0.04 eV at worst."], "outcome": "On the lowest proposed path DFT found no saddle, and its products relaxed straight back to the reactants. The path may rise further, so the barrier is a lower bound for it. The top is no stationary point: DFT relaxed it with its reacting coordinates held where PET-MAD's path was highest, and with springs on any other bond within the adsorbate that was about to part.", "top_above_the_reactants_eV": {"covered": {"r²SCAN+rVV10": 0.36, "optB88-vdW": 0.57, "RPBE": 1.01}, "clean": {"rev-vdW-DF2": 0.43, "r²SCAN+rVV10": 0.39, "optB88-vdW": 0.47, "RPBE": 0.77}}, "top_above_the_products_eV": {"covered": {"r²SCAN+rVV10": -0.04, "optB88-vdW": -0.04, "RPBE": 0.15}, "clean": {"rev-vdW-DF2": 0.56, "r²SCAN+rVV10": 0.56, "optB88-vdW": 0.55, "RPBE": 0.56}}, "reaction_energy_eV": {"covered": {"rev-vdW-DF2": 0.54, "r²SCAN+rVV10": 0.4, "optB88-vdW": 0.61, "RPBE": 0.86, "range": "0.46 eV, 76% of their mean size (0.21 eV without RPBE)", "signs": "agree"}, "clean": {"rev-vdW-DF2": -0.14, "r²SCAN+rVV10": -0.18, "optB88-vdW": -0.07, "RPBE": 0.21}}, "rates": {"about": "By transition-state theory, at kT/h over the highest in free energy of the top and the two sides, with no tunnelling, diffusion or count of equivalent paths. Where two fragments meet, a constant is per site, and is to be multiplied by both coverages. The adsorbate's atoms vibrate harmonically on a rigid slab, with imaginary modes and those under 50 cm⁻¹ raised to that, which understates the entropy of what is loosely bound. They leave out the layer's own vibrations and the entropy of its arrangements.", "°C": [200, 300, 400], "forward": {"rev-vdW-DF2_zero_point_change_to_the_top_eV": -0.01, "rev-vdW-DF2_prefactor_over_the_top_at_300_°C_per_s": "1.2e+12", "log10_rate_constant_per_s": {"rev-vdW-DF2": [6.7, 7.8, 8.5], "r²SCAN+rVV10": [8.3, 9.0, 9.5], "optB88-vdW": [6.1, 7.2, 7.9], "RPBE": [1.4, 3.3, 4.6], "range": [6.9, 5.7, 4.9], "range_without_RPBE": [2.2, 1.8, 1.6]}}, "backward": {"rev-vdW-DF2_zero_point_change_to_the_top_eV": -0.01, "rev-vdW-DF2_prefactor_over_the_top_at_300_°C_per_s": "3.5e+12", "log10_rate_constant_per_s": {"rev-vdW-DF2": [13.0, 13.1, 13.0], "r²SCAN+rVV10": [13.0, 13.0, 12.9], "optB88-vdW": [13.0, 13.0, 12.9], "RPBE": [11.1, 11.3, 11.5], "range": [1.9, 1.8, 1.5], "range_without_RPBE": [0.0, 0.1, 0.1]}}}, "in_rev-vdW-DF2": {"apart": {"RuCl*": "Ru to 3 Ru; Ru to a spectator's O (×2)", "Ru*": "Ru to 3 Ru; Ru to a spectator's O (×2)", "Cl*": "Cl to 2 Ru"}, "along_the_path": {"before": {"eV_against_the_top_on_the_structures_mesh": -0.14, "parting_Ru1–Cl2_Å": 2.42, "bonded": "Ru to 3 Ru; Cl to 2 Ru; Ru to a spectator's O (×2)"}, "top": {"eV_against_the_top_on_the_structures_mesh": 0.0, "parting_Ru1–Cl2_Å": 3.12, "bonded": "Ru to 3 Ru; Cl to 2 Ru; Ru to a spectator's O (×2)"}}, "at_the_top": {"bonds_to_the_slab_Å": {"Ru1–Ru(s)": [2.32, 2.6, 2.6], "Cl2–Ru(s)": [2.46, 2.47]}, "bader_charge_e": 0.39, "bader_charges_e": {"Ru1": 0.76, "Cl2": -0.37}, "work_function_eV": {"the_layer_alone": 6.48, "with_it": 5.89}, "wavenumbers_cm-1": "87 125 159 210 234 257", "to_the_nearest_spectators_Å": ["Ru1–O(l) 1.96", "Ru1–O(l) 1.96", "Cl2–O(l) 2.98"], "structure_Å": "Ru1 0.00 0.00 1.81; Cl2 0.00 3.11 2.08; Ru(s) -1.41 -1.28 0.05; Ru(s) 0.00 1.09 -0.23; Ru(s) 1.42 -1.28 0.05; Ru(s) 1.28 3.34 -0.02; Ru(s) -1.28 3.34 -0.02; O(l) -1.95 -0.11 1.63; O(l) 1.95 -0.10 1.63; O(l) 2.65 4.12 1.15"}}, "notes": ["Where a top lies below the reactants or the products, the barrier is only the rise to the higher of those."], "notes_on_the_results": {"doubts": ["Another path has a saddle in rev-vdW-DF2, at +0.99 eV from this top."]}, "run_times": ["a search for a fragment's layers with the learned potential PET-MAD (82 atoms): 707 s on 16 vCPUs (AMD EPYC).", "anneals by molecular dynamics, and relaxations with a learned potential, and not DFT (76 atoms): 113 s on one shared H100.", "relaxations with a learned potential, and not DFT (76 atoms): 1 s on one shared H100.", "rev-vdW-DF2 relaxation of a slab in our DFT code, 5 runs (76 atoms): 34 to 63 s each on 16 vCPUs (AMD EPYC).", "rev-vdW-DF2 single point on a slab in our DFT code, with a search for lower electronic states, 3 runs (76 to 78 atoms): 17 to 1,182 s each on 16 vCPUs (AMD EPYC, Intel Xeon).", "a search for a fragment's poses with the learned potential PET-MAD (66 atoms): 102 s on 16 vCPUs (AMD EPYC).", "a search for a step's saddles with the learned potential PET-MAD, 2 runs (66 to 78 atoms): 366 to 1,108 s each on 16 vCPUs (AMD EPYC).", "a search for a fragment's poses among spectators with the learned potential PET-MAD (78 atoms): 298 s on 16 vCPUs (Intel Xeon).", "rev-vdW-DF2 search for a saddle and its ends in our DFT code, with the learned potential PET-MAD choosing the steps (78 atoms): 4,148 s on 16 vCPUs (Intel Xeon).", "r²SCAN+rVV10 single point on a slab in our DFT code, with a search for lower electronic states, 2 runs (76 to 78 atoms): 132 to 168 s each on 16 vCPUs (AMD EPYC).", "optB88-vdW single point on a slab in our DFT code, with a search for lower electronic states, 2 runs (76 to 78 atoms): 44 to 88 s each on 16 vCPUs (AMD EPYC).", "RPBE single point on a slab in our DFT code, with a search for lower electronic states, 2 runs (76 to 78 atoms): 33 to 139 s each on 16 vCPUs (AMD EPYC, Intel Xeon).", "rev-vdW-DF2 force constants of an adsorbate by finite differences in our DFT code (78 atoms): 648 s on 16 vCPUs (Intel Xeon)."]}